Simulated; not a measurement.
{"formula": "BiFeO3", "space_group": "R-3", "property": "band gap", "method": {"name": "HSE06, without phonons or spin–orbit coupling, but for the values that name the coupling", "program": "dft", "known_error": "In our tests on 44 magnetic insulators of 3d metals, HSE06 missed the measured gap, mostly an edge of absorption, by 0.7 eV on average, and was usually too wide."}, "notes": ["Whether the gap is direct is judged in the zone of the magnetic cell, which is twice as large as the crystal's primitive cell and folds its bands.", "Excitations within a partly filled d shell can absorb light far below this gap.", "That is with the moments along c, and is only an estimate, since a magnet's band edges may be other states in the two methods.", "The remaining notes are on the crystal's structure and ground state.", "r²SCAN+U can choose the wrong magnetic order, or give one to a crystal that really has none."], "caution": "The crystal's structure or ground state is in some doubt; see the notes after the results.", "structure": {"cell": {"a": 5.206, "c": 19.946}, "sites": [["Bi", "6c", 0, 0, 0.1047], ["Fe", "6c", 0, 0, 0.3337], ["O", "18f", 0.0007, 0.3541, 0.9444]], "relaxed_in": "r²SCAN+U (U = 2.5 eV on Fe)", "starting_structure": "a calculated one from the Open Quantum Materials Database"}, "values": {"band_gap_eV": 3.19, "gap_type": "indirect", "least_direct_gap_eV": 3.29, "band_gap_with_spin_orbit_eV": 3.1, "sizes_of_the_largest_moments_within_atomic_spheres_μB": {"Fe": 4.05, "O": 0.17}}, "measured": ["Measured on BiFeO3 (R3c): ordered moment 3.75 μB (for Fe).", "Measured on BiFeO3 (rhombohedrally distorted perovskite, R3c): ordered moment 4.11 μB (single crystal, for Fe)."], "ground_state": {"method": "r²SCAN+U", "program": "dft", "energy_above_hull_meV_per_atom": 72, "band_gap_eV": 2.31, "band_gap_with_spin_orbit_eV": 2.22, "magnetic_order": "antiferromagnetic"}, "notes_on_the_results": {"notes": ["The gap with spin–orbit coupling is HSE06's, less the 0.09 eV that the coupling takes from the gap in r²SCAN+U on this structure.", "The remaining notes are on the crystal's structure and ground state.", "The crystal's relaxation moved far from the starting structure.", "Another structure of this formula, a measured one (COD 2102909) in space group R3c, lies 69 meV per atom below the crystal."]}, "run_times": {"this_property": ["HSE06 single point with band energies (20 atoms, 24 k-points, bands at 6 k-points, spin-polarised): 58 s on 16 vCPUs (AMD EPYC)."]}}